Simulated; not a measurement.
{"formula": "Ba4Mg(CN2)4F2", "space_group": "P2_1/c", "property": "surface energy and band edges", "of": {"face": "(0 1 0)", "termination": "half a plane of N, with 2 Ba at 0.67 Å beneath it as cut"}, "method": {"name": "r²SCAN on a slab, with HSE06 for the band edges that are marked so", "program": "dft", "known_error": "In our tests on ten faces, ionisation energies were on average 0.4 eV off in HSE06 and 0.8 in r²SCAN, and up to 1.1 and 1.7 too low (MgO), and seven faces' affinities 0.3 and 0.4 eV off on average, and up to 0.9 and 1.2; the surface energy is untested."}, "notes": ["The band edges are the crystal's own, and leave out the face's states in the gap.", "The cut leaves half of one plane on each side, and a face that ends in a whole plane can have very different values.", "The slab is bare and stoichiometric. A learned potential (PET-OMat) chose its cut and starting positions, from which r²SCAN relaxed it, with its middle held. A reconstruction may have been missed.", "The remaining notes are on the crystal's structure and ground state.", "The gap in r²SCAN is typically 20 to 30% too narrow, by our tests."], "caution": "Some of these results are doubtful; see the notes after them.", "values": {"surface_energy_J_per_m2": 0.67, "ionisation_energy_eV": 4.8, "electron_affinity_eV": 0.62, "ionisation_energy_hse06_eV": 5.31, "electron_affinity_hse06_eV": 0.35, "gap_at_face_eV": 3.47, "filled_surface_states_above_valence_top_eV": 0.29, "empty_surface_states_below_conduction_bottom_eV": 0.42, "tensile_surface_stress_averaged_over_directions_N_per_m": 0.2, "outer_atoms_move_out_from_slab_middle_A": {"N": -0.43}}, "structure": {"cell": {"a": 8.393, "b": 8.571, "c": 8.431, "beta": 109.19}, "sites": [["Ba", "4e", 0.2571, 0.1731, 0.7578], ["Ba", "4e", 0.2884, 0.6673, 0.9124], ["Mg", "2a", 0, 0, 0], ["C", "4e", 0.0068, 0.6439, 0.1446], ["C", "4e", 0.4242, 0.0552, 0.1597], ["N", "4e", 0.0014, 0.0427, 0.2555], ["N", "4e", 0.0136, 0.7481, 0.0473], ["N", "4e", 0.2821, 0.0024, 0.0897], ["N", "4e", 0.4362, 0.6122, 0.2674], ["F", "4e", 0.3707, 0.1298, 0.4981]], "relaxed_in": "r²SCAN", "starting_structure": "a calculated one from the Materials Project", "slab": {"atoms": 114, "thickness_A": 25.7, "surface_cell": {"a": 8.39, "b": 8.43, "gamma": 109.2}}}, "ground_state": {"method": "r²SCAN", "program": "dft", "energy_above_hull_meV_per_atom": 0, "magnetic_order": "none"}, "notes_on_the_results": {"notes": ["Relaxing moves F atoms by up to 2.0 Å, so the values are of a face that has rearranged, and may no longer end as it was cut.", "The lowest of the face's empty states lies only 1.04 eV under the vacuum level, and so may reach well outside the face.", "The cut breaks 15.0 Ba–N (2.76 to 3.26 Å), 9.0 Ba–C (2.97 to 3.13 Å), 3.0 Ba–F (2.57 Å) and 3.0 Mg–N (2.19 Å) bonds per nm², besides 6.0 Ba–N (3.23 to 3.28 Å) contacts, for the two new faces together."]}, "run_times": {"this_property": ["The learned potential PET-OMat, first guess at the structure, which DFT may not use (38 atoms): 11 s on 4 vCPUs (AMD EPYC).", "The learned potential PET-OMat, screening and relaxations of candidate slabs, 4 runs: from 2.2 min (at most 128 atoms, 1 face) to 15 min (at most 128 atoms, 12 faces) on 16 vCPUs (AMD EPYC), summing to 28 min.", "r²SCAN relaxation in a fixed cell, 8 runs (4 k-points, cell with vacuum): from 41 s (76 atoms, 7 steps) to 77 s (114 atoms, 8 steps) on 16 vCPUs (AMD EPYC), summing to 7.7 min.", "r²SCAN single point, 16 runs: from 12 s (38 atoms, 36 k-points) to 90 s (114 atoms, 9 k-points, cell with vacuum) on 16 vCPUs (AMD EPYC), summing to 10 min.", "r²SCAN single point with band energies, 4 runs (114 atoms, 9 k-points, cell with vacuum): from 2.4 min to 3.9 min (both of those: bands at 20 k-points) on 16 vCPUs (AMD EPYC), summing to 12 min.", "r²SCAN single point with band energies, 2 runs (38 atoms, bands at 1 k-point): 15 s (12 k-points) and 20 s (20 k-points) on 4 vCPUs (AMD EPYC).", "HSE06 single point with band energies (38 atoms, 12 k-points, bands at 1 k-point): 33 s on 16 vCPUs (AMD EPYC).", "HSE06 single point, 4 runs (76 atoms, 4 k-points, cell with vacuum): 71 s to 1.9 min each on 16 vCPUs (AMD EPYC), summing to 6.4 min.", "Together these used 17 vCPU-hours.", "These runs were for 4 cuts of its faces together."]}}